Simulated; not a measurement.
{"formula": "Ca3RhPd", "space_group": "Fmmm", "property": "optical response and colour of a metal", "method": {"name": "r²SCAN", "program": "dft", "known_error": "In our tests on 21 metals, its reflectance near 633 nm missed the measured one by 4 percentage points in the median, but by 19 to 28 in copper, TiN and AuAl₂, and in an earlier test by 38 in VN."}, "notes": ["The spectrum is that of independent particles, without local fields or spin–orbit coupling. The free electrons' damping isn't calculated, but taken as 0.1 eV. The transitions between bands are smeared by 0.1 eV, and their lifetimes, which would smooth peaks and dips, are left out.", "A reflectance is a flat surface's at normal incidence, and the colour is that of its mirror reflection in daylight. They and ε are means over polarisations. The film is free-standing and has that mean ε, and the sunlight is AM1.5G. The sphere is far smaller than the wavelength, and a value for a range is a mean over photon energy.", "The lowest plasmon is taken as the first energy at which ε₁ rises through zero with an ε₂ under 2, or under 5 if that zero is sharp. The strongest peak of energy loss can lie far higher. Over 8 eV ε₁ often grazes zero, so the plasmon can be many eV wide, and another zero could have counted. Its energy hasn't been tested against measurement."], "structure": {"cell": {"a": 6.29, "b": 9.733, "c": 15.748}, "sites": [["Ca", "8i", 0, 0, 0.188], ["Ca", "16m", 0, 0.1812, 0.3956], ["Rh", "8f", 0.25, 0.25, 0.25], ["Pd", "8g", 0.2091, 0, 0]], "relaxed_in": "r²SCAN", "starting_structure": "a calculated one from the Alexandria database"}, "values": {"unscreened_plasma_energy_of_free_electrons_eV": 4.12, "least_unscreened_plasma_energy_over_polarisations_eV": 3.23, "polarisation_of_plasmon_and_onset": "along a", "lowest_plasmon_eV": 9.41, "interband_onset_eV": null, "reflectance_percent": {"450 nm": 47, "550 nm": 47, "633 nm": 46, "650 nm": 46}, "permittivity_at_633_nm": {"ε1": -0.35, "ε2": 12}, "interband_ε2": {"0.5 eV": 40, "0.75 eV": 20, "1 eV": 20, "1.25 eV": 16, "1.5 eV": 11, "2 eV": 12, "3 eV": 8.2, "5 eV": 4.8}, "plasmonic_quality_−ε1/ε2_at_633_nm": 0.03, "colour_CIELAB": {"L*": 74, "a*": 1, "b*": 0, "C*": 1}, "sunlight_absorbed_by_an_opaque_piece_percent": 45, "daylight_through_a_10_nm_film_percent": 38, "width_of_hyperbolic_range_eV": 0.0, "absorption_of_a_small_sphere_in_water_um2_per_um3": {"400 to 700 nm": 25, "700 to 1350 nm": 9.3}, "mean_interband_ε2_from_800_to_2500_nm": 19}, "ground_state": {"method": "r²SCAN", "program": "dft", "energy_above_hull_meV_per_atom": 50, "magnetic_order": "none"}, "notes_on_the_results": {"notes": ["The free electrons' plasma energy is 4.12 eV (5.1 along a, 3.9 along b and 3.2 along c). The plasmon is given for light polarised along a, where the crystal conducts best. With the transitions between bands, the lowest plasmon lies at 9.41 eV, where that polarisation's ε₁ rises through zero and ε₂, with the free electrons' part, is 1.0.", "For light polarised along a, the ε₂ of the transitions between bands is already over 1 at 0.3 eV, the lowest energy that is looked at, so no onset is given. A clear window, in which it stays under 1 just above the plasmon, is looked for only where the plasmon lies under 5 eV.", "At 633 nm, by axis, ε is −2.1 + 12i along a, −0.73 + 11i along b and 1.8 + 13i along c. Depending on the polarisation, it reflects 49% along a, 45% along b and 44% along c, a contrast of 5 points.", "The absorption of a small sphere of it in water has no strong, clear peak between 0.5 and 5 eV, but rises to 98 μm² per μm³ by 5 eV. The sphere's plasmon needs ε₁ near −3.5 and a small ε₂.", "From 2.21 eV to 2.92 eV, ε₁ is negative for one polarisation and positive for another, and that is the widest of several such stretches. But to count as hyperbolic it has to be larger in size than ε₂ in both, and no such range is 0.05 eV wide. Within that stretch it comes nearest at 2.56 eV, where ε is −4.5 + 9.4i along a, −1.0 + 11i along b and 2.4 + 9.8i along c."]}, "run_times": {"this_property": ["r²SCAN single point with independent-particle optics (10 atoms, 240 k-points, 120-point k-mesh for the optics, 185 bands, k·p interpolation between the k-points): 3.0 min on 4 vCPUs (AMD EPYC)."]}}